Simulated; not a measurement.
{"formula": "Ba2BiAlS5", "space_group": "Pnma", "property": "band gap under pressure", "method": {"name": "r²SCAN+rVV10, from cells of slightly less and more volume with the shape and atoms relaxed, at 0 K", "program": "dft", "known_error": "In our tests of r²SCAN on nine mostly stiff crystals without moments, the gap's dE/d ln V was on average 1.0 eV from the measured one and its dE/dP 7 meV per GPa, though a soft crystal's error per GPa can be many times that."}, "notes": ["The slopes leave out spin–orbit coupling, which can change them.", "The remaining notes are on the crystal's structure and ground state.", "Without spin–orbit coupling, the gap in r²SCAN+rVV10 of a compound of Pb, Bi or Po can be far wider than the real one, as it is in PbTe and Bi₂Te₃.", "With spin–orbit coupling a gap in r²SCAN+rVV10 is usually too narrow, so it needn't be nearer the real one than the gap without."], "caution": "Some of these results are doubtful; see the notes after them.", "values": {"gap_slope_with_pressure_meV_per_GPa": -14.4, "gap_slope_with_log_volume_eV": 0.49, "least_direct_gap_slope_with_log_volume_eV": 0.78, "hydrostatic_bulk_modulus_GPa": 34.2}, "structure": {"cell": {"a": 12.151, "b": 8.916, "c": 8.901}, "sites": [["Ba", "8d", 0.1774, 0.0094, 0.114], ["Bi", "4c", 0.4842, 0.25, 0.9595], ["Al", "4c", 0.4054, 0.25, 0.3246], ["S", "4c", 0.0046, 0.25, 0.9695], ["S", "4c", 0.2265, 0.25, 0.3781], ["S", "4c", 0.2859, 0.25, 0.869], ["S", "8d", 0.0549, 0.5506, 0.6768]], "relaxed_in": "r²SCAN+rVV10", "starting_structure": "a guess, made by putting other elements into another crystal's structure, and relaxing or resizing it with learned potentials"}, "ground_state": {"method": "r²SCAN+rVV10", "program": "dft", "energy_above_hull_meV_per_atom": 0, "band_gap_eV": 2.81, "band_gap_with_spin_orbit_eV": 2.42, "magnetic_order": "none"}, "notes_on_the_results": {"notes": ["With 2% less and more volume (steps of 0.02 in ln V), and the shape and atoms relaxed, the pressure changes by +0.71 and −0.65 GPa, which is a bulk modulus of 34.2 GPa. Each 1% of volume changes a by 0.32%, b by 0.10% and c by 0.58%.", "The r²SCAN+rVV10 gap changes by −8 meV when squeezed and by +11 meV when stretched, so dE/d ln V is 0.49 eV and dE/dP is −14.4 meV per GPa.", "The least direct gap changes by −14 meV when squeezed and by +17 meV when stretched, so its dE/d ln V is 0.78 eV and its dE/dP is −22.9 meV per GPa.", "A slope of under 1 eV in the volume is within the method's error, so even its sign is unsure.", "The remaining notes are on the crystal's structure and ground state.", "The ground state's band edges weren't searched for again with spin–orbit coupling, so its gap with that may be too wide."]}, "run_times": {"this_property": ["r²SCAN+rVV10 relaxation in a fixed cell, 8 runs (36 atoms, 36 k-points): from 15 s (1 step) to 52 s (6 steps) on 16 vCPUs, summing to 4.5 min.", "r²SCAN+rVV10 single point with band energies, 3 runs (36 atoms, 18 k-points, bands at 22 k-points): 16 to 23 s each on 16 vCPUs, summing to 57 s.", "Together these used 87 vCPU-minutes."]}}